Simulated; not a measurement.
{"formula": "Fe2AlGe", "space_group": "P4/mmm", "property": "magnetic ordering temperature, exchange couplings and magnons", "method": {"name": "r²SCAN linear response, with a classical Monte Carlo", "program": "The DFT code and UppASD 6.0.2"}, "notes": ["The spins are turned slightly, with all the electrons free to relax, and the energy is mapped on E = −Σ J e·e over pairs of unit vectors, so a positive J favours parallel spins.", "The Curie–Weiss temperature is much rougher than an ordering temperature, and can have the wrong sign where couplings compete.", "A coupling's neighbours are the number of such pairs that an atom of its first site has, on average.", "The remaining notes are on the crystal's structure and ground state.", "r²SCAN puts the magnetic metals Cr, Fe and Co too low in energy beside many of their compounds, so one that has been made can seem unstable, most of all where that element is among its competing phases.", "r²SCAN can give a metal moments that are too large, or that the real one lacks, and can choose the wrong order."], "caution": "Some of these results are doubtful; see the notes after them.", "values": {"neel_temperature_K": 696, "mean_field_temperature_K": 886, "curie_weiss_temperature_K": -879, "model_keeps_the_order": true, "magnon_bandwidth_meV": 414, "fastest_magnon_speed_km_per_s": 110, "slowest_magnon_speed_km_per_s": 79, "mean_spins_with_what_they_induce_μB": {"Fe": 1.7}, "chief_couplings": [{"pair": "Fe–Fe", "distance_Å": 2.86, "neighbours": 4, "spins": "opposed", "J_meV": -24.2}, {"pair": "Fe–Fe", "distance_Å": 3.0, "neighbours": 2, "spins": "parallel", "J_meV": -9.3}, {"pair": "Fe–Fe", "distance_Å": 4.04, "neighbours": 4, "spins": "parallel", "J_meV": -10.6}, {"pair": "Fe–Fe", "distance_Å": 4.14, "neighbours": 8, "spins": "opposed", "J_meV": -15.3}, {"pair": "Fe–Fe", "distance_Å": 5.03, "neighbours": 4, "spins": "parallel", "J_meV": 23.7}, {"pair": "Fe–Fe", "distance_Å": 5.03, "neighbours": 4, "spins": "parallel", "J_meV": 4.1}, {"pair": "Fe–Fe", "distance_Å": 6.0, "neighbours": 2, "spins": "parallel", "J_meV": -5.1}, {"pair": "Fe–Fe", "distance_Å": 7.06, "neighbours": 16, "spins": "opposed", "J_meV": 2.6}]}, "structure": {"cell": {"a": 4.04, "c": 3.002}, "sites": [["Fe", "2e", 0, 0.5, 0.5], ["Al", "1a", 0, 0, 0], ["Ge", "1c", 0.5, 0.5, 0]], "relaxed_in": "r²SCAN", "starting_structure": "a calculated one from the Alexandria database"}, "ground_state": {"method": "r²SCAN", "program": "dft", "energy_above_hull_meV_per_atom": 175, "magnetic_order": "antiferromagnetic", "kind_of_order_is_decided_in_this_method": false}, "notes_on_the_results": {"notes": ["In this calculation it is a metal.", "All of one atom's couplings add up to: Fe +229 meV. In such a sum each counts as positive where it favours this order. The model fades them out between 12 and 24 Å, and each sum is of the faded ones, though the chief couplings are given whole. In the model, parallel spins lie 228 meV per spin above this order, with the structure held.", "In the model this order is stable against every small turn, so no spiral, canting or other order lies lower.", "Couplings that oppose this order cancel 51% of those that favour it. The Monte Carlo's figure is sensitive to errors in that share.", "The magnons are from linear spin-wave theory without anisotropy. The higher magnons would be broadened by the electrons' spin flips.", "The response is on a k-mesh of 1,728 points, with a smearing of 0.1 eV.", "A metal's distant couplings converge slowly. In our test on 142 metals of up to 16 atoms, by the force theorem, a k-mesh 1.5 times as fine, with the couplings faded out by 36 Å, changed the mean-field temperature by a median 1%. It changed those stiffnesses and magnon speeds that we would give as values by a median 3%, and one in ten by over 14%, and it reversed the order's stability against small turns in 9 of the metals.", "The remaining notes are on the crystal's structure and ground state.", "The magnetic order is undecided, since a last start reached a state below the one that is given, and no other orders were tried there.", "Relaxed from the opposed order's symmetrised structure and larger moments, the crystal reaches a state with parallel spins that lies 33 meV per Fe below the state that is given."]}, "run_times": {"this_property": ["r²SCAN single point (4 atoms, 300 k-points, spin-polarised, light settings): 5 s on 4 vCPUs (AMD EPYC).", "r²SCAN single point with exchange couplings (4 atoms, 1,728 k-points, spin-polarised): 8.6 min on 4 vCPUs (Intel Xeon).", "UppASD, classical Heisenberg Monte Carlo temperature scan with the model's ground state and spin waves (2 spins and 2,362 couplings per cell, supercells of some thousands of spins): 8.7 min on 4 vCPUs (AMD EPYC).", "Together these used 69 vCPU-minutes."]}}